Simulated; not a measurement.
{"formula": "KGaThCl6", "space_group": "P-31c", "property": "effective masses", "method": {"name": "r²SCAN+rVV10 without spin–orbit coupling or phonons, as the bare bands' conductivity masses, averaged over each edge's carriers at 300 K", "program": "The DFT code and BoltzTraP2 26.3.1"}, "notes": ["A carrier's mass is the harmonic mean over directions.", "The distance to the next band is the least at one k-point, among the states within 0.1 eV of the edge.", "A density-of-states mass gives the effective density of states at 300 K, and can lie under the conductivity mass where a band isn't parabolic.", "In reality an actinide's 5f bands are much changed by spin–orbit coupling and by correlation, which are left out, so the figures for any edge that is made of them are only a rough guide.", "The remaining notes are on the crystal's structure and ground state.", "The gap of a halide in r²SCAN+rVV10 is typically 25 to 35% too narrow, by our tests."], "caution": "Some of these results are doubtful; see the notes after them.", "structure": {"cell": {"a": 7.577, "c": 11.68}, "sites": [["K", "2c", "1/3", "2/3", 0.25], ["Ga", "2b", 0, 0, 0], ["Th", "2d", "2/3", "1/3", 0.25], ["Cl", "12i", 0.0409, 0.3692, 0.6215]], "relaxed_in": "r²SCAN+rVV10", "starting_structure": "a calculated one from the Alexandria database"}, "values": {"electron_mass_mₑ": 11, "electron_masses_by_direction_mₑ": {"in the ab plane": 16, "along c": 6.1}, "electron_density_of_states_mass_mₑ": 5.5, "effective_density_of_conduction_states_at_300_K_per_cm3": 3.2e+20, "conduction_bottom_at": "Γ", "distance_to_the_next_conduction_band_eV": 0.0, "hole_mass_mₑ": 1.1, "hole_masses_by_direction_mₑ": {"in the ab plane": 1.1, "along c": 1.1}, "hole_density_of_states_mass_mₑ": 1.0, "effective_density_of_valence_states_at_300_K_per_cm3": 2.7e+19, "valence_top_at": "Γ", "distance_to_the_next_valence_band_eV": 0.3}, "ground_state": {"method": "r²SCAN+rVV10", "program": "dft", "energy_above_hull_meV_per_atom": 123, "magnetic_order": "none"}, "notes_on_the_results": {"on_the_method": {"known_error": "We have no test on bands as narrow as its electrons', whose masses depend strongly on the functional, and whose real carriers often hop as small polarons."}}, "run_times": {"this_property": ["r²SCAN+rVV10 single point with band energies, 6 runs (18 atoms, 18 k-points): from 10 s (bands at 24 k-points) to 55 s (bands at 320 k-points) on 16 vCPUs (Intel Xeon), summing to 2.3 min.", "BoltzTraP2, band interpolation and Boltzmann transport (18 atoms, 15 bands, 140 irreducible k-points): 12 s on 4 vCPUs (Intel Xeon).", "Together these used 38 vCPU-minutes."]}}